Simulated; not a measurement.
{"formula": "PbZr3O7", "space_group": "P2_1/m", "property": "surface energy and band edges", "of": {"face": "(0 0 1)", "termination": "O, with O at 0.13 Å and Zr at 0.56 Å beneath it as cut"}, "method": {"name": "r²SCAN on a slab, with HSE06 for the band edges that are marked so", "program": "dft", "known_error": "In our tests on ten faces, ionisation energies were on average 0.4 eV off in HSE06 and 0.8 in r²SCAN, and up to 1.1 and 1.7 too low (MgO), and seven faces' affinities 0.3 and 0.4 eV off on average, and up to 0.9 and 1.2; the surface energy is untested."}, "notes": ["The band edges are the crystal's own, and leave out the face's states in the gap.", "The cut breaks 7.1 Pb–O (2.27 Å) and 7.1 Zr–O (2.18 Å) bonds per nm², for the two new faces together.", "The slab is bare and stoichiometric. A learned potential (PET-OMat) chose its cut and starting positions, from which r²SCAN relaxed it, with its middle held. A reconstruction may have been missed.", "The remaining notes are on the crystal's structure and ground state.", "The gap in r²SCAN is typically 20 to 30% too narrow, by our tests.", "With spin–orbit coupling a gap in r²SCAN is usually too narrow, so it needn't be nearer the real one than the gap without."], "values": {"surface_energy_J_per_m2": 0.98, "ionisation_energy_eV": 5.58, "electron_affinity_eV": 2.05, "ionisation_energy_hse06_eV": 6.02, "electron_affinity_hse06_eV": 1.77, "gap_at_face_eV": 3.43, "filled_surface_states_above_valence_top_eV": 0.11, "tensile_surface_stress_averaged_over_directions_N_per_m": 2.6, "outer_atoms_move_out_from_slab_middle_A": {"O": -0.39}}, "structure": {"cell": {"a": 7.059, "b": 4.005, "c": 11.647, "beta": 97.64}, "sites": [["Pb", "2e", 0.0164, 0.25, 0.3705], ["Zr", "2e", 0.3125, 0.25, 0.9318], ["Zr", "2e", 0.4498, 0.25, 0.6061], ["Zr", "2e", 0.7623, 0.25, 0.8429], ["O", "2e", 0.0509, 0.25, 0.8592], ["O", "2e", 0.1561, 0.25, 0.5575], ["O", "2e", 0.2455, 0.25, 0.1087], ["O", "2e", 0.4475, 0.25, 0.7863], ["O", "2e", 0.5294, 0.25, 0.4312], ["O", "2e", 0.6391, 0.25, 0.0162], ["O", "2e", 0.7484, 0.25, 0.6712]], "relaxed_in": "r²SCAN", "starting_structure": "a guess, made by putting other elements into another crystal's structure, and relaxing or resizing it with learned potentials", "slab": {"atoms": 88, "thickness_A": 23.1, "surface_cell": {"a": 8.01, "b": 8.12, "gamma": 60.4}}}, "ground_state": {"method": "r²SCAN", "program": "dft", "energy_above_hull_meV_per_atom": 58, "magnetic_order": "none"}, "notes_on_the_results": {"notes": ["Relaxing doubles the face's cell.", "The values leave out spin–orbit coupling, which takes the crystal's gap from 3.54 to 3.24 eV, and can move both band edges."]}, "run_times": {"this_property": ["The learned potential PET-OMat, first guess at the structure, which DFT may not use (22 atoms): 8 s on 4 vCPUs (AMD EPYC).", "The learned potential PET-OMat, screening and relaxations of candidate slabs, 4 runs: from 1.7 min (at most 128 atoms, 1 face) to 8.0 min (at most 128 atoms, 13 faces) on 16 vCPUs (AMD EPYC), summing to 16 min.", "r²SCAN relaxation in a fixed cell, 6 runs (cell with vacuum): from 20 s (44 atoms, 4 k-points, 7 steps) to 51 s (66 atoms, 8 k-points, 8 steps) on 16 vCPUs (AMD EPYC), summing to 3.9 min.", "r²SCAN single point, 7 runs: from 10 s (44 atoms, 3×3×3 k-mesh) to 40 s (88 atoms, 9 k-points, cell with vacuum) on 16 vCPUs (AMD EPYC), summing to 2.6 min.", "r²SCAN single point, 5 runs: from 16 s (22 atoms, 50 k-points) to 39 s (44 atoms, 6 k-points, cell with vacuum) on 4 vCPUs (AMD EPYC), summing to 2.1 min.", "r²SCAN single point with band energies, 3 runs (cell with vacuum): from 49 s (66 atoms, 10 k-points, bands at 21 k-points) to 90 s (66 atoms, 10 k-points, bands at 26 k-points) on 16 vCPUs (AMD EPYC), summing to 3.8 min.", "r²SCAN single point with band energies, 2 runs (22 atoms, bands at 1 k-point): 12 s (18 k-points) and 13 s (30 k-points) on 4 vCPUs (AMD EPYC).", "HSE06 single point with band energies (22 atoms, 18 k-points, bands at 6 k-points): 27 s on 16 vCPUs (AMD EPYC).", "HSE06 single point, 3 runs (44 atoms, cell with vacuum): from 49 s (3 k-points) to 61 s (6 k-points) on 16 vCPUs (AMD EPYC), summing to 2.7 min.", "Together these used 7.9 vCPU-hours.", "These runs were for 3 cuts of its faces together."]}}